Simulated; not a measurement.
{"film": "Ir", "face": "Ir(111)", "precursor": "IrCp(CO)2", "co_reactants": ["HCOOH"], "abbreviations": {"CpH": "cyclopentadiene, C5H6", "Cp": "cyclopentadienyl, C5H5"}, "about": "A calculated cycle of thermal atomic layer deposition (ALD), in growth on one face of the film itself, so it says nothing of nucleation on another material. Its values are calculated, and use a measurement only where they say so. The precursor and the process may never have been tried, and volatility wasn't calculated. * marks an adsorbed species, (g) a gas and (s) a solid. Formulas show which atoms are joined, and no multiple bonds.", "caveat": "In rev-vdW-DF2's tests of this slab with Cl, CO and an adatom, a finer k-mesh than the energies' moved an energy of adsorption by up to 0.02 eV (1.0%), a wider cell (where the site was the same) by 0.05 eV (2.3%), and more held layers by 0.06 eV (2.9%), where the percentages are of those energies' mean size.", "series": ["Thermal ALD on Ir(111) with HCOOH, in which the metal's precursor changes", "Thermal ALD on Ir(111) from IrCp(CO)2, in which the co-reactant changes", "Thermal ALD from IrCp(CO)2 and HCOOH, in which the film or its face changes"], "conditions": "IrCp(CO)2 at 10 Pa for 2 s, then HCOOH at 100 Pa for 10 s, each followed by 5 s in vacuum.", "method": {"slab": "The slab was cut from the crystal at rev-vdW-DF2's lattice (a = 3.859 Å), and is 11.1 Å thick, with its lowest 67% of atoms held.", "dft": "Plane-wave PAW DFT in our DFT code. Each adsorbed fragment and each step was calculated alone on a slab about 11 to 14 Å wide. Learned potentials proposed poses and paths, and rev-vdW-DF2 gave the structures and the adsorbates' harmonic vibrations. r²SCAN+rVV10, optB88-vdW and RPBE are single points on those. optB88-vdW is close kin to rev-vdW-DF2, so their agreement shows little. RPBE has no dispersion, and can leave a molecule unbound on those structures, which acts as a false barrier to its landing, so its kinetics means little for bulky precursors.", "network": "The steps were listed by rule: the loss of each ligand, the scissions of small fragments, chosen transfers of H and of ligands, and the ways to volatile products. A step outside that list may be faster. A metal complex or silane that any of our cycles doses is taken only in the pose in which it lands, even where a step makes it on the face. Some have a form that is lower by 0.2 to about 2 eV, so such a step can be far too slow. A larger ligand breaks down only by the one or two routes that a rough search with the learned potential PET-MAD found easiest, and takes H in one order. That choice matters: for one Ru precursor, adding other cycles' carbon fragments cut the growth 7 to 600 times, and the precursor's own deposition thousands of times.", "rates": "Harmonic transition-state theory, on the adsorbates' own modes less a saddle's lowest, with those under 50 cm⁻¹ raised to that, and ideal gases with their full entropy. There's no tunnelling, and equivalent paths count once. Diffusion and a molecule's landing in its adsorbed state are assumed to have no barrier. An atom joins or leaves a solid, with no barrier, as a bare adatom. On a flat face a lone one usually lies well above the solid, so the last ligand may leave more easily at a real step or island. A metal atom can also do so with one of the face's O, as at a kink, and in a further run with one halogen. Either can give etching, which may or may not be real. Where DFT's layers of a compound film's own elements, or of Al or Zn, gather into islands, atoms also pass straight between those and the solids, which can speed etching as well as growth, though a step's values are a lone adatom's. Other atoms first have to leave theirs.", "simulation": "Our own mean-field rate equations, with 15 sites a nm² and nothing fitted to measurements, ran from the clean face for up to 100 cycles. Residues can go on building up for thousands, so even a growth that isn't marked as still changing may later fall, or stop. By-products never return, one with a metal, Si or B but no C or H leaves no faster than its vapour pressure in that functional allows (where it isn't also a reactant, and the calculated solids and 100 Pa of O2 can make it up; RPBE's is often many powers of ten above the others', and can give false etching), and the face keeps its structure. In a cycle, residues stay on top and block the face, and a solid that their chemical potentials favour is only noted. The precursor was also run by itself, on the steps that all its cycles on this face share, and once more with its metal's carbides, nitrides, oxides and phosphides free to grow and one atomic layer of the film within reach. Any carbon of its own can also become graphite, with no barrier, in a third such run, and in no other. In those three its own O, and its N except on a nitride, are crowded as its other fragments are. No other solid has a surface of its own, so the model can miss the growth of an oxide that ends a real window. The cycles ended sooner only where they repeated exactly, or were very slow to integrate. Any others are marked as still changing if their deposit varied by over 5% plus 0.005 atoms a nm² in the last 30, unless they swing. A swing's mean can depend on the time steps. Bare foreign adatoms that are under 1e-20 a site name no solid, unless the face also holds islands of them, or bare carbon chains.", "crowding": "A fragment's binding weakens as in DFT's layers of it, or of one with the same two or more atoms other than H, and steeply beyond the densest, which a small cell can make too sharp for a large ligand. Any other, and NH3, is raised by the layer's spreading pressure times its van der Waals footprint, and if it's volatile by at most its binding. Any attraction in DFT's layers is left out, unless single atoms gather into islands. A gas with a calculated vapour pressure counts as volatile above 1e-4 Pa, a sharp switch that can itself start or stop the growth. Only this cycle's own layers lend their curves, so another cycle on this face may crowd the same fragment differently. A molecule that may lie on top of the layer takes almost no room, so one that evaporates slowly can pile up past a layer. A metal complex's saddle is raised as its reactants are, and any other by the mean of its two sides. There are no hydrogen bonds between unlike species, so NH3 and H2O are hindered too much. In 5678 of our rev-vdW-DF2 calculations of a fragment or a saddle in a layer of another, made after this rule was chosen, the mean rise was 0.52 eV, and 0.80 eV by this rule, whose mean error was 0.50 eV (77% of the rises' mean size). 40% of those layers were of O, CO, Cl or F, and 75% on pure metals. A full layer can jam, since a step's products need their whole size in it, which can give a false lack of growth. Growth can be very sensitive to those sizes: making one residue 7% smaller cut one cycle's a hundredfold, and giving fragments that differ only in H their own sizes, in place of one, moved some onsets by over 200 K, in several functionals alike. The model also assumes that H crowds only H, that bare metal atoms crowd only each other, that a co-reactant's own O, N, halogen, Si, B, Al or Zn species crowd only each other (but for O beside a halide or oxide precursor), and that all the rest crowd each other. In DFT's layers those groups do crowd each other. The assumption stands in for a real layer's defects and for reactions on top of it, so the groups' amounts can add up to more than a real face holds. One further run has a single group. Where a layer was calculated in two cells, and its lone fragment binds more strongly in the wider one than in the narrower, that gain is left out, as is any smaller repulsion."}, "checks_against_measurements": ["This model missed our pass mark against published processes (70% of each outcome right, and temperatures within 50 K, better than guessing their median and 75% in order). So did an earlier version, whose cases guided its changes. It ran at its own doses, on flat faces, and is fitted to no case, but wasn't built blind to any. Growth counted, self-limited or not, at any temperature that the paper tried, unless one foreign solid stayed favoured. The figures are rev-vdW-DF2's. Its new cases are too few for a pass. Of 6 processes that grew the metal, it grew it in 3, but all of those are just old cases with one more dose. In 6 that grew an oxide or a nitride, it grew no metal, but nothing else either. For 7 precursors, its temperatures of decomposition were a mean 219 K from the published ones (42% of the absolute temperature; +162 K with its sign), or 120 K (23%; +40 K) if their carbon can become graphite, against 85 K for guessing their median. Many of the published ones are only upper bounds, and one is disputed. On the old cases, which are no test of the changes, it grew the metal in 19 of the 24 that did (RPBE in 4, and rev-vdW-DF2 in 2 if every adsorbate crowds every other), and wrongly in 3 of the 11 that didn't. It was off by 78 K (16%; +58 K) in 18 lowest reported temperatures of growth, against 47 K for guessing, and by 267 K (50%; +255 K) in 8 of decomposition, or 126 K (24%; +37 K) with graphite, against 86 K. Temperatures outside 50 to 650 °C count as those ends, and without graphite 9 of the 15 precursors didn't decompose below 650 °C. Most of the processes that grew the metal burn the ligands of Ru, Rh or Ir, and none confirms the model's growth from a chloride, or of a silicide or an aluminide.", "Against the tabulated enthalpies of 26 whole reactions of 12 precursors (halides, carbonyls and RuO₄), for each molecule of precursor, the mean absolute error was 1.57 eV (47% of the mean size) in rev-vdW-DF2, 1.59 (47%) in r²SCAN+rVV10, 1.94 (57%) in optB88-vdW and 1.76 (52%) in RPBE. Every one was too far uphill in every method, so the methods' spread doesn't show this error. VASP repeated three of them in all but RPBE, and was a further 0.05 to 0.36 eV uphill (2% to 13% of the error). In rev-vdW-DF2, 93 differences between them of over 0.3 eV (5.1 on average) were 15% off, and 95% had the right sign. So rev-vdW-DF2 missed our pass mark (0.5 eV and 15%). For 3 that burn two precursors' ligands, the mean absolute error was 5.53 eV (8.9% of the mean size) in rev-vdW-DF2, 4.46 (7.1%) in r²SCAN+rVV10, 5.67 (9.1%) in optB88-vdW and 4.88 (7.8%) in RPBE. So rev-vdW-DF2 missed our pass mark (the same).", "Against 15 barriers of small molecules on Ru, Rh, Ir and NiAl, derived from measurements (three are those of functionals that match molecular beams, one of them RPBE), the mean absolute error was 0.41 eV (46% of the mean size) in rev-vdW-DF2, 0.50 (55%) in r²SCAN+rVV10, 0.35 (39%) in optB88-vdW and 0.16 (18%) in RPBE. On average rev-vdW-DF2 put the 7 from the gas 0.56 eV (77%) too low, the 5 splittings on the surface 0.29 eV (31%) too low and the 3 recombinations 0.28 eV (22%) too high. In rev-vdW-DF2, 29 differences between them of over 0.2 eV (0.87 on average) were 58% off, and 86% had the right sign. So rev-vdW-DF2 missed our pass mark (0.2 eV and 25%, with differences under 50% off and 85% right in sign). RPBE met it. Trends between faces are barely tested. No measured case had a halogen, a precursor or a large ligand, or was on Mo or a silicide.", "Against 9 binding energies of H, O and small molecules on Ru, Rh and Ir, derived from measurements, the mean absolute error was 0.33 eV (29% of the mean size) in rev-vdW-DF2, 0.49 (43%) in r²SCAN+rVV10, 0.33 (29%) in optB88-vdW and 0.29 (25%) in RPBE. In rev-vdW-DF2, all of them were too strong. RPBE's error is mostly that of NH₃ and two alkanes, which it binds too weakly or not at all. In rev-vdW-DF2, 7 differences between them of over 0.2 eV (0.61 on average) were 25% off, and 100% had the right sign. So rev-vdW-DF2 missed our pass mark (0.2 eV and 25%, with differences under 50% off and 85% right in sign). Trends between faces are barely tested. No measured case had a halogen, a precursor or a large ligand, or was on Mo or a compound."], "this_network": {"fragments": 68, "steps": {"with a saddle": 102, "with an estimated top": 1}, "layers": 13}, "how_steps_are_given": "Each functional's list is the reaction energy and the barrier (electronic, in eV), and log10 of the rate constant per second at 200, 300 and 400 °C. All are for the bare face, and count from reactants that lie apart, so crowding changes them. A rate is the constant times each reactant's coverage, and a landing's is for one site at its dose's pressure. The bonds and the prefactor are rev-vdW-DF2's, and the prefactor goes with the electronic barrier at 300 °C. The lists of fastest steps rank only scissions, chosen transfers and desorption, and not additions or most other reverse steps, which may be faster.", "cycle": {"simulation": "rev-vdW-DF2's at 525 °C", "outcome": "self-limited growth", "its mean cycle's balance for each Ir atom, to two figures, without traces but with side reactions, which an endless supply of gas can make huge": "IrCp(CO)2(g) + 87000 HCOOH(g) → Ir(s) + 86000 CO2(g) + 0.24 C2H2(g) + 830 CO(g) + 86000 H2(g) + 820 H2O(g)", "route": "One closed route along that cycle's net flows, for one unit of Ir. Others run beside it, so its net reaction needn't be the balance.", "net": {"reaction": "IrCp(CO)2(g) + 5 HCOOH(g) → Ir(s) + 12 CO(g) + 15/2 H2(g)", "electronic energy, and free energy at 200, 300 and 400 °C with each gas at 1 bar, in eV": {"rev-vdW-DF2": [12.85, 1.79, -0.08, -1.96], "r²SCAN+rVV10": [13.96, 2.9, 1.03, -0.85], "optB88-vdW": [11.93, 0.87, -1.0, -2.88], "RPBE": [11.24, 0.19, -1.68, -3.56]}, "agreement": "The functionals disagree on the sign at 300 °C, where they differ by up to 2.71 eV, or 286% of its mean size.", "by_other_methods": {"about": "Enthalpy at 298 K, partly from measurement. The gases and the solid's free atoms are in each method, in Gaussians, with rev-vdW-DF2's vibrations. The atoms condense by their elements' measured enthalpies of sublimation (CRC Handbook, 2000), and a compound forms from its elements in rev-vdW-DF2. It has no spin–orbit coupling, whose lowering of a heavy atom would put deposition further downhill. No rate or simulation uses it. Against the tabulated enthalpies of 12 reductions of gaseous halides and oxides by H₂, the mean absolute error was 0.46 eV (20% of the mean size) in ωB97M-V, 0.55 (23%) in ωB97M(2) and 0.35 (15%) in CCSD(T). So ωB97M-V missed our pass mark (0.5 eV and 15%). On the 26 reactions by which the slabs' methods were checked, the mean absolute error was 0.72 eV (21% of the mean size) in ωB97M-V, 0.85 (25%) in ωB97M(2) and 0.32 (9.4%) in CCSD(T). On the 3 that burn ligands, the mean absolute error was 1.68 eV (2.7% of the mean size) in ωB97M-V, 1.68 (2.7%) in ωB97M(2) and 0.32 (2.1%) in CCSD(T) (on the 1 that gave a value). No scored case had Rh or Ir.", "enthalpy_at_25_°C_eV": {"CCSD(T)": 7.46, "ωB97M-V": 7.99, "ωB97M(2)": 8.45}}}, "doses": [{"dose": "IrCp(CO)2", "sum": "IrCp(CO)2(g) → Ir(s) + CCHCHCHC* + 2 CO(g) + H2(g)", "steps": [{"step": "IrCp(CO)2(g) → IrCp(CO)2*", "rev-vdW-DF2": [-3.55, 0.0, 3.7, 3.6, 3.6], "r²SCAN+rVV10": [-4.08, 0.0, 3.7, 3.6, 3.6], "optB88-vdW": [-3.45, 0.0, 3.7, 3.6, 3.6], "RPBE": [-1.36, 0.0, 3.7, 3.6, 3.6]}, {"step": "IrCp(CO)2* → IrCp(CO)* + CO*", "rev-vdW-DF2": [-0.35, 0.32, 9.5, 10.2, 10.7], "r²SCAN+rVV10": [-0.42, 0.3, 9.7, 10.4, 10.9], "optB88-vdW": [-0.41, 0.27, 10.1, 10.7, 11.1], "RPBE": [-0.88, 0.0, 13.0, 13.1, 13.1], "bonds_at_the_saddle": "Ir–C 2.41 Å", "log10_prefactor": 13.0}, {"step": "IrCp(CO)* → Ir(CO)* + (Cp)*", "rev-vdW-DF2": [0.1, 0.52, 6.9, 7.7, 8.3], "r²SCAN+rVV10": [0.08, 0.5, 7.1, 7.9, 8.4], "optB88-vdW": [0.15, 0.6, 6.0, 7.0, 7.7], "RPBE": [0.46, 1.03, 1.5, 3.2, 4.5], "bonds_at_the_saddle": "Ir–C 2.40 Å", "log10_prefactor": 12.3}, {"step": "(Cp)* → cyclo[CCHCHCHCH]* + H*", "rev-vdW-DF2": [0.6, 1.15, 2.8, 4.7, 6.0], "r²SCAN+rVV10": [0.56, 1.15, 2.8, 4.7, 6.0], "optB88-vdW": [0.66, 1.21, 2.1, 4.1, 5.6], "RPBE": [0.68, 1.21, 2.2, 4.2, 5.6], "bonds_at_the_saddle": "C–H 1.57 Å", "log10_prefactor": 14.8}, {"step": "cyclo[CCHCHCHCH]* → CHCHCHCHC*", "rev-vdW-DF2": [-0.77, 0.88, 4.1, 5.6, 6.8], "r²SCAN+rVV10": [-0.87, 0.86, 4.3, 5.9, 7.0], "optB88-vdW": [-0.73, 0.92, 3.6, 5.3, 6.5], "RPBE": [-0.75, 0.9, 3.9, 5.5, 6.7], "bonds_at_the_saddle": "C–C 2.00 Å", "log10_prefactor": 13.4}, {"step": "CHCHCHCHC* → CCHCHCHC* + H*", "rev-vdW-DF2": [-0.17, 0.52, 9.1, 9.9, 10.5], "r²SCAN+rVV10": [-0.21, 0.49, 9.4, 10.2, 10.7], "optB88-vdW": [-0.2, 0.55, 8.8, 9.7, 10.3], "RPBE": [-0.25, 0.49, 9.4, 10.1, 10.7], "bonds_at_the_saddle": "C–H 1.32 Å", "log10_prefactor": 14.4}, {"step": "Ir(CO)* → Ir* + CO*", "rev-vdW-DF2": [0.11, 0.48, 7.4, 8.2, 8.8], "r²SCAN+rVV10": [0.08, 0.45, 7.6, 8.4, 9.0], "optB88-vdW": [0.12, 0.52, 6.9, 7.9, 8.5], "RPBE": [0.26, 0.73, 4.7, 6.0, 7.0], "bonds_at_the_saddle": "Ir–C 2.27 Å", "log10_prefactor": 12.4}, {"step": "CO* → CO(g)", "times": "2", "rev-vdW-DF2": [2.18, 2.18, -6.5, -2.7, 0.0], "r²SCAN+rVV10": [2.43, 2.43, -9.2, -4.8, -1.8], "optB88-vdW": [2.13, 2.13, -6.0, -2.3, 0.4], "RPBE": [1.8, 1.8, -2.5, 0.7, 2.9], "log10_prefactor": 16.5}, {"step": "2 H* → H2*", "rev-vdW-DF2": [0.96, 1.01, 4.0, 6.0, 7.3], "r²SCAN+rVV10": [1.18, 1.19, 2.2, 4.4, 6.0], "optB88-vdW": [0.88, 0.95, 4.7, 6.5, 7.8], "RPBE": [0.77, 0.93, 4.9, 6.7, 7.9], "bonds_at_the_saddle": "H–H 0.76 Å", "log10_prefactor": 14.9}, {"step": "H2* → H2(g)", "rev-vdW-DF2": [0.05, 0.05, 11.1, 11.0, 11.0], "r²SCAN+rVV10": [0.06, 0.06, 11.0, 10.9, 10.9], "optB88-vdW": [0.06, 0.06, 11.0, 10.9, 10.9], "RPBE": [-0.02, 0.0, 11.8, 11.6, 11.5], "log10_prefactor": 11.4}, {"step": "Ir* → Ir(s)", "reaction_energy_eV": {"rev-vdW-DF2": -1.83, "r²SCAN+rVV10": -1.93, "optB88-vdW": -1.73, "RPBE": -1.72}}]}, {"dose": "HCOOH", "sum": "CCHCHCHC* + 5 HCOOH(g) → 10 CO(g) + 13/2 H2(g)", "steps": [{"step": "CCHCHCHC* → CHCHCHC* + C*", "rev-vdW-DF2": [0.59, 1.66, -4.9, -1.9, 0.2], "r²SCAN+rVV10": [0.45, 1.64, -4.8, -1.8, 0.3], "optB88-vdW": [0.71, 1.67, -5.1, -2.1, 0.1], "RPBE": [0.73, 1.72, -5.6, -2.5, -0.3], "bonds_at_the_saddle": "C–C 2.58 Å", "log10_prefactor": 12.6}, {"step": "CHCHCHC* → CHCHC* + CH*", "rev-vdW-DF2": [-0.22, 0.89, 4.4, 6.0, 7.1], "r²SCAN+rVV10": [-0.3, 0.92, 4.0, 5.7, 6.8], "optB88-vdW": [-0.18, 0.94, 3.8, 5.5, 6.7], "RPBE": [-0.19, 0.93, 3.9, 5.6, 6.7], "bonds_at_the_saddle": "C–C 1.95 Å", "log10_prefactor": 13.7}, {"step": "HCOOH(g) → HCOOH*", "times": "5", "rev-vdW-DF2": [-0.74, 0.0, 5.1, 5.0, 5.0], "r²SCAN+rVV10": [-0.96, 0.0, 5.1, 5.0, 5.0], "optB88-vdW": [-0.75, 0.0, 5.1, 5.0, 5.0], "RPBE": [-0.06, 0.0, 1.6, 1.7, 1.7]}, {"step": "CHCHC* → CHC* + CH*", "rev-vdW-DF2": [0.0, 1.27, 0.6, 2.9, 4.5], "r²SCAN+rVV10": [-0.08, 1.32, 0.2, 2.5, 4.1], "optB88-vdW": [0.05, 1.3, 0.4, 2.7, 4.3], "RPBE": [0.01, 1.29, 0.5, 2.8, 4.4], "bonds_at_the_saddle": "C–C 2.00 Å", "log10_prefactor": 14.1}, {"step": "HCOOH* → HCO* + OH*", "times": "5", "rev-vdW-DF2": [0.11, 0.39, 7.9, 8.6, 9.0], "r²SCAN+rVV10": [0.0, 0.32, 8.6, 9.2, 9.6], "optB88-vdW": [0.12, 0.39, 7.9, 8.5, 9.0], "RPBE": [0.38, 0.68, 4.8, 6.0, 6.9], "bonds_at_the_saddle": "C–O 1.95 Å", "log10_prefactor": 12.0}, {"step": "CHC* → CH* + C*", "rev-vdW-DF2": [-0.72, 0.72, 5.1, 6.4, 7.3], "r²SCAN+rVV10": [-0.79, 0.73, 5.1, 6.4, 7.3], "optB88-vdW": [-0.68, 0.74, 5.0, 6.3, 7.2], "RPBE": [-0.65, 0.76, 4.8, 6.1, 7.1], "bonds_at_the_saddle": "C–C 2.29 Å", "log10_prefactor": 12.8}, {"step": "CH* + OH* → CHOH*", "times": "3", "rev-vdW-DF2": [0.32, 0.92, 3.3, 5.1, 6.3], "r²SCAN+rVV10": [0.46, 1.02, 2.3, 4.2, 5.5], "optB88-vdW": [0.25, 0.87, 3.8, 5.5, 6.6], "RPBE": [0.06, 0.84, 4.1, 5.7, 6.8], "bonds_at_the_saddle": "C–O 2.06 Å", "log10_prefactor": 13.1}, {"step": "CHOH* → HCO* + H*", "times": "3", "rev-vdW-DF2": [-0.3, 0.39, 10.2, 10.6, 11.0], "r²SCAN+rVV10": [-0.4, 0.44, 9.7, 10.2, 10.6], "optB88-vdW": [-0.29, 0.4, 10.1, 10.6, 10.9], "RPBE": [-0.14, 0.45, 9.6, 10.1, 10.5], "bonds_at_the_saddle": "O–H 1.40 Å", "log10_prefactor": 14.1}, {"step": "HCO* → CO* + H*", "times": "8", "rev-vdW-DF2": [-1.07, 0.51, 8.8, 9.6, 10.2], "r²SCAN+rVV10": [-1.16, 0.61, 7.7, 8.8, 9.5], "optB88-vdW": [-1.07, 0.5, 8.9, 9.7, 10.3], "RPBE": [-1.24, 0.36, 10.4, 10.9, 11.3], "bonds_at_the_saddle": "C–H 1.18 Å", "log10_prefactor": 14.1}, {"step": "OH* + C* → COH*", "times": "2", "rev-vdW-DF2": [-0.81, 0.9, 3.6, 5.3, 6.5], "r²SCAN+rVV10": [-0.68, 1.03, 2.3, 4.2, 5.5], "optB88-vdW": [-0.81, 0.89, 3.7, 5.4, 6.6], "RPBE": [-1.01, 0.8, 4.7, 6.2, 7.2], "bonds_at_the_saddle": "C–O 2.12 Å", "log10_prefactor": 13.2}, {"step": "COH* → CO* + H*", "times": "2", "rev-vdW-DF2": [-0.7, 1.08, 2.9, 4.6, 5.8], "r²SCAN+rVV10": [-0.79, 1.15, 2.1, 4.0, 5.3], "optB88-vdW": [-0.8, 1.11, 2.5, 4.3, 5.6], "RPBE": [-0.86, 1.13, 2.3, 4.1, 5.4], "bonds_at_the_saddle": "O–H 1.33 Å", "log10_prefactor": 14.1}, {"step": "CO* → CO(g)", "times": "10", "values": "as above"}, {"step": "2 H* → H2*", "times": "13/2", "values": "as above"}, {"step": "H2* → H2(g)", "times": "13/2", "values": "as above"}]}]}, "competing_reactions": {"fastest_steps_of_each_reactant_and_ligand": {"IrCp(CO)2*": [{"step": "IrCp(CO)2* → IrCp(CO)* + CO*", "values": "as above"}, {"step": "IrCp(CO)2* → Ir(CO)2* + (Cp)*", "rev-vdW-DF2": [-0.21, 0.41, 9.0, 9.7, 10.2], "r²SCAN+rVV10": [-0.23, 0.41, 9.0, 9.7, 10.2], "optB88-vdW": [-0.23, 0.43, 8.7, 9.5, 10.0], "RPBE": [-0.46, 0.43, 8.7, 9.5, 10.0], "bonds_at_the_saddle": "Ir–C 2.40 Å", "log10_prefactor": 13.3}, {"step": "IrCp(CO)2* → Ir(cyclo[CCHCHCHCH])(CO)2* + H*", "rev-vdW-DF2": [-0.34, 0.69, 7.1, 8.2, 9.0], "r²SCAN+rVV10": [-0.44, 0.62, 7.9, 8.9, 9.5], "optB88-vdW": [-0.29, 0.8, 5.9, 7.3, 8.2], "RPBE": [-0.31, 0.69, 7.2, 8.3, 9.0], "bonds_at_the_saddle": "C–H 1.44 Å", "log10_prefactor": 14.3}, {"step": "IrCp(CO)2* → IrCp(CO)2(g)", "rev-vdW-DF2": [3.55, 3.55, -18.5, -11.9, -7.3], "r²SCAN+rVV10": [4.08, 4.08, -24.1, -16.6, -11.3], "optB88-vdW": [3.45, 3.45, -17.4, -11.0, -6.6], "RPBE": [1.36, 1.36, 4.8, 7.3, 9.1], "log10_prefactor": 19.3}], "HCOOH*": [{"step": "HCOOH* → HCOO* + H*", "rev-vdW-DF2": [-0.62, 0.39, 10.0, 10.5, 10.9], "r²SCAN+rVV10": [-0.78, 0.41, 9.8, 10.3, 10.7], "optB88-vdW": [-0.63, 0.37, 10.2, 10.7, 11.0], "RPBE": [-0.43, 0.43, 9.6, 10.2, 10.6], "bonds_at_the_saddle": "O–H 1.61 Å", "log10_prefactor": 14.0}, {"step": "HCOOH* → HCOOH(g)", "rev-vdW-DF2": [0.74, 0.74, 9.2, 10.4, 11.3], "r²SCAN+rVV10": [0.96, 0.96, 6.8, 8.5, 9.6], "optB88-vdW": [0.75, 0.75, 9.0, 10.3, 11.2], "RPBE": [0.06, 0.06, 13.0, 13.1, 13.1], "log10_prefactor": 16.9}, {"step": "HCOOH* → HCO* + OH*", "values": "as above"}], "(Cp)*": [{"step": "(Cp)* → cyclo[CCHCHCHCH]* + H*", "values": "as above"}, {"step": "(Cp)* → CHCHCHCHCH*", "rev-vdW-DF2": [0.11, 1.13, 1.6, 3.7, 5.1], "r²SCAN+rVV10": [0.09, 1.17, 1.3, 3.4, 4.8], "optB88-vdW": [0.15, 1.19, 1.0, 3.2, 4.7], "RPBE": [0.19, 1.21, 0.9, 3.0, 4.5], "bonds_at_the_saddle": "C–C 2.02 Å", "log10_prefactor": 13.6}], "CO*": [{"step": "CO* → CO(g)", "values": "as above"}, {"step": "CO* → C* + O*", "rev-vdW-DF2": [1.25, 3.12, -20.5, -14.8, -10.8], "r²SCAN+rVV10": [1.18, 3.24, -21.8, -15.9, -11.8], "optB88-vdW": [1.36, 3.23, -21.7, -15.8, -11.7], "RPBE": [1.66, 3.49, -24.5, -18.1, -13.6], "bonds_at_the_saddle": "C–O 1.82 Å", "log10_prefactor": 12.6}]}, "the_precursor_alone": {"about": "One dose and purge of the precursor on the clean face at 400 °C, in rev-vdW-DF2's simulation.", "gases_given_off_less_taken_up_per_nm2": {"CO(g)": 8.4, "IrCp(CO)2(g)": -4.2, "H2(g)": 3.7, "CpH(g)": 0.31}, "left_on_each_nm2": {"CCHCHCHC*": 3.9}, "one_of_its_routes": "IrCp(CO)2(g) → Ir(s) + CCHCHCHC* + 2 CO(g) + H2(g)", "steps": [{"step": "IrCp(CO)2(g) → IrCp(CO)2*", "values": "as above"}, {"step": "IrCp(CO)2* → IrCp(CO)* + CO*", "values": "as above"}, {"step": "IrCp(CO)* → Ir(Cp)* + CO*", "rev-vdW-DF2": [-0.37, 0.06, 12.0, 12.1, 12.2], "r²SCAN+rVV10": [-0.42, 0.03, 12.3, 12.3, 12.4], "optB88-vdW": [-0.39, 0.05, 12.1, 12.2, 12.3], "RPBE": [-0.55, 0.04, 12.2, 12.3, 12.3], "bonds_at_the_saddle": "Ir–C 2.47 Å", "log10_prefactor": 12.6}, {"step": "Ir(Cp)* → Ir* + (Cp)*", "note": "Its top is the highest of several saddles.", "rev-vdW-DF2": [0.58, 1.16, -0.8, 1.2, 2.6], "r²SCAN+rVV10": [0.58, 1.19, -1.2, 0.9, 2.3], "optB88-vdW": [0.65, 1.24, -1.7, 0.4, 1.9], "RPBE": [1.27, 1.9, -8.7, -5.4, -3.0], "bonds_at_the_saddle": "Ir–C 2.44 Å", "log10_prefactor": 11.4}, {"step": "(Cp)* → cyclo[CCHCHCHCH]* + H*", "values": "as above"}, {"step": "cyclo[CCHCHCHCH]* → CHCHCHCHC*", "values": "as above"}, {"step": "CHCHCHCHC* → CCHCHCHC* + H*", "values": "as above"}, {"step": "CO* → CO(g)", "times": "2", "values": "as above"}, {"step": "2 H* → H2*", "values": "as above"}, {"step": "H2* → H2(g)", "values": "as above"}, {"step": "Ir* → Ir(s)", "values": "as above"}]}, "by_thermodynamics": {"about": "Each reactant's most favourable overall reaction by itself or with the film, whatever its rate, among the calculated solids and this network's gases, by rev-vdW-DF2's free energy at 300 °C.", "IrCp(CO)2": {"reaction": "IrCp(CO)2(g) → Ir(s) + 19/4 C(s) + CO2(g) + 5/4 CH4(g)", "electronic energy, and free energy at 200, 300 and 400 °C with each gas at 1 bar, in eV": {"rev-vdW-DF2": [-3.67, -4.13, -4.22, -4.3], "r²SCAN+rVV10": [-3.79, -4.25, -4.34, -4.42], "optB88-vdW": [-3.68, -4.13, -4.22, -4.31], "RPBE": [-2.6, -3.05, -3.14, -3.23]}, "agreement": "The functionals agree on the sign at 300 °C, where they differ by up to 1.20 eV, or 30% of its mean size."}, "HCOOH": {"reaction": "HCOOH(g) → 3/4 CO2(g) + 1/4 CH4(g) + 1/2 H2O(g)", "electronic energy, and free energy at 200, 300 and 400 °C with each gas at 1 bar, in eV": {"rev-vdW-DF2": [-0.48, -0.78, -0.84, -0.9], "r²SCAN+rVV10": [-0.51, -0.81, -0.87, -0.93], "optB88-vdW": [-0.5, -0.8, -0.86, -0.92], "RPBE": [-0.62, -0.92, -0.98, -1.04]}, "agreement": "The functionals agree on the sign at 300 °C, where they differ by up to 0.14 eV, or 16% of its mean size."}}, "decomposition_in_the_gas": {"method": "Single points in Gaussian bases in our DFT code, on PBE0-D3(BJ) structures, for the single steps that a search with the learned potential OrbMol-v2 found likeliest. Saddles have transition-state theory's rates, and bonds that break without one a ceiling, from rejoining at every collision. The rates are for 10 Pa of the vapour in 100 Pa of N2, and are forward ones alone, so less is lost where the products rejoin. Surfaces, chains and routes of several steps aren't counted, and can be far faster. Against 5 measured rates of silanes' and aluminium alkyls' eliminations at high pressure, the rates were off by a mean factor of 18.1 in ωB97M-V, 19.8 in PBE0-D3(BJ) and 86.0 in r²SCAN-D4. As free-energy barriers, in ωB97M-V, 8 differences between them of over 0.2 eV (0.68 on average) were 29% off, and 100% had the right sign. So ωB97M-V missed our pass mark (tenfold, with differences under 50% off and 85% right in sign). No transition metal's rate was checked, nor the slowing at low pressure. These rates aren't in the simulation.", "IrCp(CO)2": {"fastest_at_400_°C": "IrCp(CO)2 → IrCp(CO) + CO", "doubts": ["Some of these results are doubtful; see the notes after them."], "log10 of a ceiling on the calculated channels' forward rate per second at 200, 300 and 400 °C": {"ωB97M-V": [-11.3, -6.1, -2.4], "PBE0-D3(BJ)": [-14.3, -8.5, -4.5], "r²SCAN-D4": [-14.4, -8.6, -4.6], "ωB97M(2)": [-14.0, -8.3, -4.4], "CCSD(T)": [-12.7, -7.2, -3.4]}, "notes_on_the_results": {"doubts": ["The fastest channel, IrCp(CO)2 → IrCp(CO) + CO, needs a change of spin, so its real rate may be lower by many powers of ten."]}}, "HCOOH": {"fastest_at_400_°C": "HCOOH → H2O + CO", "log10 of the calculated channels' forward rate per second at 200, 300 and 400 °C": {"ωB97M-V": [-18.4, -13.1, -9.4], "PBE0-D3(BJ)": [-18.0, -12.8, -9.1], "r²SCAN-D4": [-16.7, -11.7, -8.2], "ωB97M(2)": [-18.3, -13.0, -9.3], "CCSD(T)": [-18.4, -13.1, -9.3]}}}}, "simulated_growth": {"about": "Simulated every 25 °C. Growth is the metal's atoms a nm² in the last cycle, and counts from 0.15. It's unlimited, as in chemical vapour deposition, if it's over 30 or if a dose of the precursor by itself still deposits over a quarter as much after 200 to 1,900 s of it, on the shared steps, which lack any traps or routes that this cycle's add. That deposit may then still be changing, by tenfold or more. What one reactant deposits otherwise is named at about that share, and etching is a net loss of the metal. Such rates assume an endless supply of gas. Self-limited growth needn't be saturated, since the cycle may clear the residues that stop a reactant by itself. A window is where growth is self-limited, the metal's share of the deposit is within 9 at.% of the film's, the precursor doesn't go on depositing with its residues, and no foreign solid is named. One is named only if it's favoured at the end of every dose (in unlimited growth, of the precursor's), among the elements and the incomplete set of compounds, nearly all binary, that were calculated. The face also has to hold over one atom a nm² of each of its foreign elements, even if only in whole ligands, so a solid may be favoured within a window too. Of several, the one that gains most for each of its atoms is named, though another may be more stable. Where the cycles swing, and no solid passes that test in all of them, one that passes it in over half of them is named. All four functionals put every checked deposition from a halide, a carbonyl or RuO4 too far uphill, by about half of its enthalpy's mean size, so a lack of growth, or etching, may be false even where they agree.", "doubt": "As the precursor lands, a ligand already lets go of much of its hold on the metal, so its binding includes that, and its first barriers aren't those of the whole molecule. Whether a search finds such a form is partly chance, and can make similar precursors' binding differ by over 2 eV. The precursor's carbon has no sink in the model's main runs, so any that stays shuts the face, and limits the growth by assumption. A lack of deposition by the precursor alone, or a window's upper end, is therefore no sign that it's stable. In the other limit, if its carbon can also become graphite with no barrier, which may be too easy, the precursor alone first goes on depositing at 450 °C in rev-vdW-DF2. Only bare C atoms and chains become graphite, so any other fragments can jam the face, and delay that by over 100 K. At 525 °C in rev-vdW-DF2 the cycles don't settle, but swing, and their mean is given. Such swings need the model's uniform layer, and may not be real.", "rev-vdW-DF2": {"outcomes": {"50 °C": "no growth of Ir", "75 to 500 °C": "no growth of Ir, with solid C favoured", "525 °C": "self-limited growth", "550 to 625 °C": "self-limited growth, with solid C favoured", "650 °C": "self-limited growth"}, "°C": [100, 150, 200, 250, 300, 350, 400], "Ir in a cycle": [0, 0, 0, 0, 0, 0, 0], "Ir from the precursor alone, with no sink for its carbon": [0, 0.024, 0, 0, 0, 0, 0], "Ir from the precursor alone, if its residues can form solids, and its carbon graphite, with no barrier": [0, 0.024, 0, 0, 0, 0, 0], "still_changing_in_the_last_cycle": "125 °C", "earlier_cycles_that_did_grow_where_the_last_doesn't,_if_ten_or_more": {"150 °C": 22}, "where_the_layer_swings_from_cycle_to_cycle_so_that_the_last_ones'_mean_is_given": "525 to 650 °C", "C left in broken ligands by its first dose": [8.5, 6.3, 13, 19, 19, 19, 19], "at_400_°C_where_the_cycles_give_no_growth": {"left_on_each_nm2": {"CCHCHCHC*": 2.2, "CCHCHC*": 1.9, "O*": 0.24}, "most_limiting_step": "None was confirmed. Making CCHCHCHC* → CHCHCHC* + C* ten times faster both ways raises the growth a few cycles later from 0.001 to 0.0039, the most of 34 tried that pile up no residue, but that gain fades. Over the last 20 of 200 more cycles the mean growth is 2.5e-05 with that haste, and 0.0004 without. No other step was followed so long."}}, "r²SCAN+rVV10": {"outcomes": {"50 to 525 °C": "no growth of Ir, with solid C favoured", "550 to 650 °C": "self-limited growth"}, "°C": [100, 150, 200, 250, 300, 350, 400], "Ir in a cycle": [0, 0.0063, 0, 0, 0, 0, 0], "Ir from the precursor alone, with no sink for its carbon": [0, 0.024, 0, 0, 0, 0, 0], "Ir from the precursor alone, if its residues can form solids, and its carbon graphite, with no barrier": [0, 0.024, 0, 0, 0, 0, 0], "earlier_cycles_that_did_grow_where_the_last_doesn't,_if_ten_or_more": {"175 °C": 25}, "C left in broken ligands by its first dose": [5.2, 5.3, 6.8, 19, 19, 19, 19], "at_400_°C_where_the_cycles_give_no_growth": {"left_on_each_nm2": {"CCHCHCHC*": 3.5, "CCHCHC*": 0.47, "O*": 0.3}, "most_limiting_step": "None was confirmed. Making CCHCHCHC* → CHCHCHC* + C* ten times faster both ways raises the growth a few cycles later from 0.00042 to 0.0043, the most of 32 tried that pile up no residue, but that gain fades. Over the last 20 of 200 more cycles the mean growth is 0.00035 with that haste, and 0.00033 without. No other step was followed so long."}}, "optB88-vdW": {"outcomes": {"50 to 75 °C": "no growth of Ir", "100 to 475 °C": "no growth of Ir, with solid C favoured", "500 to 525 °C": "self-limited growth", "550 to 625 °C": "self-limited growth, with solid C favoured", "650 °C": "self-limited growth"}, "°C": [100, 150, 200, 250, 300, 350, 400], "Ir in a cycle": [0, 0.034, 0, 0, 0, 0, 0], "Ir from the precursor alone, with no sink for its carbon": [0, 0.019, 0, 0, 0, 0, 0], "Ir from the precursor alone, if its residues can form solids, and its carbon graphite, with no barrier": [0, 0.019, 0, 0, 0, 0, 0], "still_changing_in_the_last_cycle": "175 °C", "earlier_cycles_that_did_grow_where_the_last_doesn't,_if_ten_or_more": {"175 °C": 17}, "where_the_layer_swings_from_cycle_to_cycle_so_that_the_last_ones'_mean_is_given": "525 to 650 °C", "C left in broken ligands by its first dose": [2.9, 2.2, 2.5, 17, 19, 19, 19], "at_400_°C_where_the_cycles_give_no_growth": {"left_on_each_nm2": {"CCHCHCHC*": 2.3, "CCHCHC*": 1.8, "O*": 0.42}, "most_limiting_step": "None was confirmed. Making CCHCHCHC* → CHCHCHC* + C* ten times faster both ways raises the growth a few cycles later from 0.00089 to 0.0018, the most of 34 tried that pile up no residue, but that gain fades. Over the last 20 of 200 more cycles the mean growth is 4e-05 with that haste, and 0.00037 without. No other step was followed so long."}}, "RPBE": {"outcomes": {"50 to 100 °C": "no growth of Ir", "125 to 450 °C": "no growth of Ir, with solid C favoured", "475 to 650 °C": "self-limited growth, with solid C favoured"}, "°C": [100, 150, 200, 250, 300, 350, 400], "Ir in a cycle": [0, 0, 0, 0.0097, 0, 0, 0], "Ir from the precursor alone, with no sink for its carbon": [0, 0, 0, 0, 0.0099, 0.014, 0], "Ir from the precursor alone, if its residues can form solids, and its carbon graphite, with no barrier": [0, 0, 0, 0, 0.01, 0.017, 2.1], "still_changing_in_the_last_cycle": "275 °C", "C left in broken ligands by its first dose": [0, 0, 0, 0.023, 0.49, 5.5, 13], "at_400_°C_where_the_cycles_give_no_growth": {"left_on_each_nm2": {"CCHCHC*": 4.4}, "most_limiting_step": "CHCHC* → CHC* + CH*, in the dose and purge of HCOOH. Its barrier on the bare face is 1.29 eV. Made ten times faster both ways, it raises the growth a few cycles later from 0.00015 to 0.00031, the most of 15 tried that pile up no residue. Over the last 20 of 200 more cycles the mean growth is 0.00057 with that haste, and 0.00015 without."}}, "rev-vdW-DF2, if every adsorbate crowds every other": {"50 to 75 °C": "no growth of Ir", "100 to 475 °C": "no growth of Ir, with solid C favoured", "500 to 650 °C": "self-limited growth"}}, "one_simulated_cycle": {"about": "The mean of the last 38 of the 100 cycles, which swing, of rev-vdW-DF2's simulation at 525 °C, on each nm². Only the largest amounts are given.", "doses": [{"dose": "IrCp(CO)2", "gases_given_off_less_taken_up": {"CO(g)": 3.9, "H2(g)": 2.0, "IrCp(CO)2(g)": -2.0, "C2H2(g)": 0.019}, "left_after_its_purge": {"CCHCHC*": 2.3, "CCHCHCHC*": 1.9}}, {"dose": "HCOOH", "gases_given_off_less_taken_up": {"HCOOH(g)": -170000, "H2(g)": 170000, "CO2(g)": 170000, "CO(g)": 1600, "H2O(g)": 1600, "C2H2(g)": 0.45}, "left_after_its_purge": {"CCHCHC*": 2.2}}]}, "simulated_window_up_to_400_°C": {"rev-vdW-DF2": "none", "r²SCAN+rVV10": "none", "optB88-vdW": "none", "RPBE": "none", "agreement": "No functional has one.", "rev-vdW-DF2, if every adsorbate crowds every other": "none", "solids_within_a_cycle": "At 525 °C, in most or all of the last cycles, rev-vdW-DF2 favours solid C after IrCp(CO)2, by 1.23 eV an atom. The model keeps such atoms on top, for another dose to remove, so a real film may be less pure, or that solid."}}